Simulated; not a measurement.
{"material": "amorphous Mg₀.₈Hf₀.₂O₀.₈₇N₀.₂₂ on Ge", "family": "amorphous insulators on silicon, germanium and other cubic channels", "design": {"channel": "Ge", "host": "Mg", "guest": "Hf", "share": 0.2, "nitrogen": 0.2}, "what": "one periodic stack of amorphous Mg₀.₈Hf₀.₂O₀.₈₇N₀.₂₂ and Ge(001), with two interfaces", "formula": "Hf15Mg60Ge88N20O76", "method": "A stack is periodic, with two abrupt interfaces on Ge(001), and has no native oxide, interlayer, hydrogen or fixed charge. The insulator has just enough extra anions to take the electrons of the faces' cut bonds. The insulator was melted and quenched between the faces by the learned potential PET-MAD, with every mass set to 25 u, under restraints that keep the channel whole, its back bonds free of anions, the anions apart and the film unpolarised. Then r²SCAN relaxed it for up to about eight steps at one k-point, with the channel's inner planes held, and lined up the two sides by the potentials at their atoms. The insulator's edges are medians over 6 cells of the glass alone, which PET-MAD quenched and r²SCAN relaxed. They are from PBE0 with 1/ε∞ of exact exchange, in one snapshot of PET-MAD's zero-point and 300 K vibrations. The channel's edges are HSE06's at r²SCAN's lattice, with the valence edge raised as spin–orbit coupling raises r²SCAN's. The code is our DFT code, but for the channel's lattice and spin–orbit shift and the glass's ε∞, which are VASP's.", "check_against_measurements": {"summary": "This method failed its check, against internal photoemission from one group on 12 channels and photoemission from seven groups on silicon. Between channels, a change in the insulator's conduction edge over the channel's valence edge was 0.68 eV off (root mean square), where 0.5 was allowed and predicting no change gives 0.70. A change of insulator was 0.69 eV off for electrons, against 0.64, and 0.87 for holes, against 0.92. Without silica, both were about twice as far off as predicting no change. Against internal photoemission, the conduction edges of insulators other than silica lay 0.5 eV too low on silicon, on average, and 0.5 eV too high on germanium. Barriers for holes were 0.7 eV too high on average, and Al₂O₃'s and HfO₂'s on silicon 0.9 to 2.3 eV too high. Nine of the alloy channels weren't compared, SiGe among them. The channel's gap, which the barrier for electrons subtracts, is unchecked, as are the density, the permittivity and the bonds.", "properties": {}}, "caveats": ["The potential feels no long-range field, and it sets where the ions near the interface end up, and so the interface's dipole. Melting eight pairs again in r²SCAN moved their mean barriers by up to 0.7 eV, and the standard errors leave that out.", "A stack has a gap if r²SCAN gives it over 0.3 eV at its one k-point. The others are averaged in, and the mean is unsound if they are the majority.", "By our own rule, a cell is partly crystallised if its cations' strongest Bragg peak is over half a perfect crystal's. Glassy ones have 0.15 to 0.4 of it, and some lie between.", "The hybrid's gaps of these glasses can miss those of real films by about 2 eV either way. Silica's is 9.9 eV against a measured 8.9 (Afanas'ev and Stesmans, 2000)."], "this_stack": {"electron_barrier_ev": 1.913, "hole_barrier_ev": 1.705, "r2scan_gap_at_one_k_point_ev": 0.481}, "mean_of_all_stacks": {"electron_barrier_ev": 1.945, "hole_barrier_ev": 1.674, "percent_with_a_gap": 50.0}, "partly_crystallised": false, "strongest_bragg_peak_of_the_cations": 0.271, "mean_atom_of_the_channel_faces": {"bonds_to_insulator_anions": 1.875, "bonds_to_insulator_cations": 0.25, "bonds_along_the_face": 0.125, "share_with_under_four_bonds": 0.0}, "largest_force_left_ev_angstrom": 0.222, "quench_ps": 14.7, "structure_from_learned_potential": {"lattice_angstrom": [[11.361, 0.0, 0.0], [0.0, 11.361, 0.0], [0.0, 0.0, 32.405]], "sites_fractional": [["Ge", 0.9707, 0.9861, 0.4459], ["Ge", 0.2964, 0.3195, 0.4358], ["Ge", 0.9877, 0.5027, 0.4353], ["Ge", 0.193, 0.7023, 0.4461], ["Ge", 0.4876, 0.9929, 0.4265], ["Ge", 0.7906, 0.2967, 0.4377], ["Ge", 0.4724, 0.4693, 0.4396], ["Ge", 0.7503, 0.7781, 0.4321], ["Ge", 0.126, 0.3848, 0.3933], ["Ge", 0.3647, 0.142, 0.3947], ["Ge", 0.1132, 0.8701, 0.4], ["Ge", 0.3655, 0.6263, 0.4004], ["Ge", 0.6246, 0.3773, 0.3952], ["Ge", 0.8805, 0.1328, 0.3963], ["Ge", 0.6225, 0.8823, 0.3844], ["Ge", 0.868, 0.631, 0.3923], ["Ge", 0.0063, 0.2503, 0.3512], ["Ge", 0.2434, 0.9989, 0.3541], ["Ge", 0.9996, 0.752, 0.3508], ["Ge", 0.2526, 0.5058, 0.3504], ["Ge", 0.5022, 0.25, 0.3506], ["Ge", 0.758, 0.0105, 0.3494], ["Ge", 0.4934, 0.7434, 0.351], ["Ge", 0.7461, 0.5019, 0.3505], ["Ge", 0.125, 0.125, 0.3068], ["Ge", 0.375, 0.375, 0.3068], ["Ge", 0.125, 0.625, 0.3068], ["Ge", 0.375, 0.875, 0.3068], ["Ge", 0.625, 0.125, 0.3068], ["Ge", 0.875, 0.375, 0.3068], ["Ge", 0.625, 0.625, 0.3068], ["Ge", 0.875, 0.875, 0.3068], ["Ge", 0.0, 0.0, 0.2629], ["Ge", 0.25, 0.25, 0.2629], ["Ge", 0.0, 0.5, 0.2629], ["Ge", 0.25, 0.75, 0.2629], ["Ge", 0.5, 0.0, 0.2629], ["Ge", 0.75, 0.25, 0.2629], ["Ge", 0.5, 0.5, 0.2629], ["Ge", 0.75, 0.75, 0.2629], ["Ge", 0.125, 0.375, 0.2191], ["Ge", 0.375, 0.125, 0.2191], ["Ge", 0.125, 0.875, 0.2191], ["Ge", 0.375, 0.625, 0.2191], ["Ge", 0.625, 0.375, 0.2191], ["Ge", 0.875, 0.125, 0.2191], ["Ge", 0.625, 0.875, 0.2191], ["Ge", 0.875, 0.625, 0.2191], ["Ge", 0.0, 0.25, 0.1753], ["Ge", 0.25, 0.0, 0.1753], ["Ge", 0.0, 0.75, 0.1753], ["Ge", 0.25, 0.5, 0.1753], ["Ge", 0.5, 0.25, 0.1753], ["Ge", 0.75, 0.0, 0.1753], ["Ge", 0.5, 0.75, 0.1753], ["Ge", 0.75, 0.5, 0.1753], ["Ge", 0.125, 0.125, 0.1315], ["Ge", 0.375, 0.375, 0.1315], ["Ge", 0.125, 0.625, 0.1315], ["Ge", 0.375, 0.875, 0.1315], ["Ge", 0.625, 0.125, 0.1315], ["Ge", 0.875, 0.375, 0.1315], ["Ge", 0.625, 0.625, 0.1315], ["Ge", 0.875, 0.875, 0.1315], ["Ge", 0.007, 0.9961, 0.086], ["Ge", 0.2518, 0.2562, 0.0881], ["Ge", 0.9998, 0.505, 0.0843], ["Ge", 0.2489, 0.7523, 0.0855], ["Ge", 0.5054, 0.9988, 0.0841], ["Ge", 0.756, 0.2476, 0.0864], ["Ge", 0.5037, 0.4953, 0.0869], ["Ge", 0.7462, 0.7583, 0.0849], ["Ge", 0.1488, 0.396, 0.0419], ["Ge", 0.3815, 0.1363, 0.0454], ["Ge", 0.1243, 0.87, 0.0381], ["Ge", 0.3896, 0.6362, 0.0445], ["Ge", 0.6258, 0.3642, 0.0425], ["Ge", 0.9037, 0.1425, 0.0432], ["Ge", 0.6414, 0.8934, 0.0338], ["Ge", 0.8745, 0.6396, 0.0405], ["Ge", 0.065, 0.2433, 0.9983], ["Ge", 0.2439, 0.026, 0.004], ["Ge", 0.9746, 0.7733, 0.9883], ["Ge", 0.2975, 0.5037, 0.9951], ["Ge", 0.4896, 0.2597, 0.9928], ["Ge", 0.8026, 0.0242, 0.9917], ["Ge", 0.5243, 0.7324, 0.9953], ["Ge", 0.7322, 0.5126, 0.0036], ["O", 0.0641, 0.0932, 0.8815], ["Mg", 0.7935, 0.6562, 0.6745], ["Hf", 0.5432, 0.9733, 0.5797], ["O", 0.9388, 0.6874, 0.7108], ["Mg", 0.9115, 0.874, 0.6927], ["Mg", 0.8685, 0.7191, 0.5936], ["N", 0.4188, 0.8659, 0.546], ["Mg", 0.2437, 0.2316, 0.6137], ["O", 0.2836, 0.6208, 0.8425], ["Mg", 0.7764, 0.4935, 0.6043], ["O", 0.2923, 0.0779, 0.5181], ["O", 0.2946, 0.9976, 0.7219], ["Mg", 0.4935, 0.1607, 0.645], ["O", 0.465, 0.8506, 0.7881], ["Mg", 0.5485, 0.8292, 0.9013], ["Hf", 0.0693, 0.2695, 0.8861], ["O", 0.9379, 0.9888, 0.5927], ["Mg", 0.4346, 0.6953, 0.8164], ["Mg", 0.5961, 0.8559, 0.6828], ["Mg", 0.052, 0.1168, 0.8111], ["O", 0.8964, 0.288, 0.8842], ["Mg", 0.433, 0.4009, 0.7778], ["O", 0.9348, 0.902, 0.7571], ["Mg", 0.0916, 0.9333, 0.6211], ["O", 0.1604, 0.8706, 0.5673], ["O", 0.9801, 0.1917, 0.6486], ["Mg", 0.1452, 0.1706, 0.5075], ["Mg", 0.0348, 0.323, 0.7662], ["O", 0.7949, 0.2339, 0.7234], ["Mg", 0.4051, 0.4377, 0.6023], ["N", 0.082, 0.9291, 0.6823], ["O", 0.7544, 0.5179, 0.8652], ["Hf", 0.2387, 0.3863, 0.6858], ["N", 0.1467, 0.125, 0.972], ["Mg", 0.0336, 0.5474, 0.7253], ["O", 0.8832, 0.6401, 0.8063], ["O", 0.6667, 0.4915, 0.7206], ["Mg", 0.3921, 0.2189, 0.5271], ["O", 0.6033, 0.6439, 0.8151], ["O", 0.7895, 0.0047, 0.6928], ["O", 0.7692, 0.1371, 0.953], ["O", 0.5289, 0.4935, 0.4887], ["Mg", 0.5703, 0.6332, 0.7423], ["O", 0.9181, 0.5754, 0.6221], ["O", 0.2215, 0.7598, 0.4979], ["O", 0.8806, 0.8097, 0.8741], ["O", 0.4012, 0.8101, 0.8714], ["Mg", 0.3932, 0.9592, 0.8262], ["N", 0.1257, 0.2776, 0.8242], ["Mg", 0.1177, 0.76, 0.6989], ["Mg", 0.1435, 0.7022, 0.8062], ["Mg", 0.3267, 0.1274, 0.9281], ["O", 0.1496, 0.0989, 0.5937], ["O", 0.6893, 0.7638, 0.7265], ["O", 0.7686, 0.448, 0.9552], ["N", 0.2688, 0.2092, 0.6742], ["O", 0.2889, 0.7989, 0.6276], ["O", 0.6788, 0.7213, 0.9035], ["O", 0.7513, 0.3458, 0.6391], ["Mg", 0.3178, 0.8633, 0.9266], ["O", 0.0432, 0.2869, 0.5448], ["Mg", 0.1356, 0.9544, 0.7501], ["Hf", 0.356, 0.6482, 0.6596], ["O", 0.5046, 0.505, 0.8929], ["N", 0.8848, 0.4088, 0.4632], ["O", 0.1653, 0.5939, 0.5678], ["Mg", 0.0725, 0.673, 0.5235], ["Hf", 0.982, 0.1627, 0.59], ["Mg", 0.2788, 0.0047, 0.5713], ["N", 0.1274, 0.5279, 0.7796], ["N", 0.0153, 0.6725, 0.9473], ["O", 0.3208, 0.3222, 0.5683], ["O", 0.0204, 0.3359, 0.9522], ["O", 0.5061, 0.0287, 0.6901], ["Mg", 0.868, 0.3176, 0.5206], ["Mg", 0.8398, 0.2987, 0.9404], ["O", 0.6688, 0.734, 0.4773], ["O", 0.8874, 0.0697, 0.8171], ["O", 0.199, 0.0303, 0.8065], ["Hf", 0.5855, 0.4176, 0.6712], ["O", 0.5966, 0.3613, 0.7947], ["O", 0.8245, 0.1881, 0.562], ["N", 0.4438, 0.759, 0.6956], ["O", 0.0849, 0.8282, 0.8371], ["Mg", 0.82, 0.2346, 0.836], ["Mg", 0.6813, 0.0916, 0.508], ["O", 0.5804, 0.0215, 0.468], ["N", 0.8989, 0.9124, 0.9637], ["O", 0.7568, 0.2242, 0.4835], ["N", 0.0348, 0.0353, 0.492], ["Mg", 0.2672, 0.6007, 0.7461], ["O", 0.3128, 0.3371, 0.7406], ["Mg", 0.7216, 0.0102, 0.8369], ["Hf", 0.6734, 0.2554, 0.5858], ["Mg", 0.0892, 0.5506, 0.6268], ["Mg", 0.6274, 0.8854, 0.7706], ["Mg", 0.6508, 0.1207, 0.7091], ["O", 0.7496, 0.847, 0.8102], ["O", 0.6522, 0.0949, 0.618], ["Mg", 0.634, 0.1263, 0.9114], ["N", 0.4117, 0.1487, 0.7886], ["O", 0.7325, 0.4073, 0.5528], ["O", 0.877, 0.3557, 0.7954], ["Hf", 0.3971, 0.3774, 0.9174], ["O", 0.3309, 0.0554, 0.8724], ["O", 0.6552, 0.9601, 0.8946], ["O", 0.5342, 0.2528, 0.6986], ["Mg", 0.372, 0.6376, 0.8978], ["O", 0.0314, 0.1386, 0.7483], ["Hf", 0.8491, 0.0706, 0.7508], ["Mg", 0.5901, 0.6889, 0.6021], ["O", 0.4489, 0.7548, 0.9468], ["N", 0.3986, 0.3882, 0.9807], ["Mg", 0.8428, 0.7435, 0.7596], ["Mg", 0.0106, 0.9229, 0.5401], ["O", 0.558, 0.1618, 0.5462], ["Mg", 0.6012, 0.4786, 0.8392], ["O", 0.0391, 0.3826, 0.7073], ["N", 0.4076, 0.4705, 0.6669], ["Mg", 0.3618, 0.8475, 0.7418], ["O", 0.6696, 0.1717, 0.8539], ["Mg", 0.3623, 0.9383, 0.6641], ["Mg", 0.8899, 0.3044, 0.6792], ["N", 0.0812, 0.5991, 0.4657], ["Hf", 0.1977, 0.4635, 0.8313], ["Mg", 0.1708, 0.4082, 0.5596], ["Hf", 0.2944, 0.1932, 0.832], ["Mg", 0.5801, 0.1881, 0.8025], ["Mg", 0.9089, 0.4831, 0.8367], ["Mg", 0.5431, 0.8604, 0.4956], ["O", 0.6229, 0.6118, 0.9794], ["O", 0.53, 0.3215, 0.6157], ["O", 0.657, 0.5721, 0.6409], ["O", 0.8489, 0.8792, 0.4597], ["Hf", 0.7543, 0.694, 0.8456], ["O", 0.824, 0.8075, 0.6428], ["O", 0.1527, 0.8836, 0.9164], ["O", 0.3463, 0.9895, 0.9638], ["Hf", 0.3792, 0.1582, 0.7252], ["N", 0.0665, 0.4779, 0.8761], ["Mg", 0.7861, 0.9765, 0.6301], ["O", 0.3991, 0.0475, 0.6116], ["Mg", 0.928, 0.8851, 0.8213], ["O", 0.589, 0.8555, 0.6214], ["O", 0.2059, 0.7735, 0.7539], ["N", 0.4931, 0.223, 0.9358], ["O", 0.9366, 0.7679, 0.5405], ["O", 0.4219, 0.5751, 0.7678], ["Hf", 0.0842, 0.5137, 0.9359], ["O", 0.4074, 0.8784, 0.4514], ["O", 0.7178, 0.6629, 0.5608], ["Mg", 0.7823, 0.8583, 0.9179], ["Mg", 0.101, 0.1182, 0.6878], ["Mg", 0.0379, 0.7699, 0.8936], ["O", 0.2576, 0.2724, 0.8998], ["O", 0.4185, 0.6222, 0.5956], ["Mg", 0.7367, 0.3706, 0.7586], ["Mg", 0.6676, 0.5544, 0.9198], ["N", 0.1898, 0.5962, 0.6841], ["O", 0.6724, 0.9325, 0.5372], ["N", 0.2655, 0.5293, 0.9376], ["Mg", 0.2989, 0.9187, 0.4954], ["N", 0.6775, 0.0606, 0.7711], ["Mg", 0.0475, 0.0078, 0.9363], ["Mg", 0.6695, 0.5428, 0.5182], ["O", 0.1683, 0.3955, 0.6236], ["Mg", 0.1707, 0.9605, 0.8621], ["Hf", 0.2963, 0.7448, 0.5687], ["O", 0.3574, 0.3691, 0.8341], ["Mg", 0.7752, 0.7967, 0.5213], ["O", 0.2599, 0.2925, 0.4876]]}, "structure_after_r2scan": {"lattice_angstrom": [[11.361, 0.0, 0.0], [0.0, 11.361, 0.0], [0.0, 0.0, 32.405]], "sites_fractional": [["Ge", 0.9649, 0.9757, 0.449], ["Ge", 0.2929, 0.3085, 0.4378], ["Ge", 0.9856, 0.4897, 0.4365], ["Ge", 0.1891, 0.6868, 0.4492], ["Ge", 0.4866, 0.9831, 0.4299], ["Ge", 0.7876, 0.2843, 0.4397], ["Ge", 0.469, 0.4563, 0.4418], ["Ge", 0.7463, 0.7692, 0.4349], ["Ge", 0.1261, 0.3767, 0.3939], ["Ge", 0.3662, 0.134, 0.3968], ["Ge", 0.113, 0.8636, 0.4007], ["Ge", 0.3678, 0.6192, 0.4013], ["Ge", 0.6243, 0.3727, 0.3954], ["Ge", 0.879, 0.1229, 0.3962], ["Ge", 0.6215, 0.8768, 0.3866], ["Ge", 0.8656, 0.6242, 0.3945], ["Ge", 0.0034, 0.2462, 0.3516], ["Ge", 0.243, 0.9959, 0.3547], ["Ge", 0.9958, 0.7475, 0.3518], ["Ge", 0.25, 0.5028, 0.3511], ["Ge", 0.4999, 0.2461, 0.3513], ["Ge", 0.7542, 0.0048, 0.3497], ["Ge", 0.4915, 0.7415, 0.3516], ["Ge", 0.745, 0.4989, 0.3509], ["Ge", 0.125, 0.125, 0.3068], ["Ge", 0.375, 0.375, 0.3068], ["Ge", 0.125, 0.625, 0.3068], ["Ge", 0.375, 0.875, 0.3068], ["Ge", 0.625, 0.125, 0.3068], ["Ge", 0.875, 0.375, 0.3068], ["Ge", 0.625, 0.625, 0.3068], ["Ge", 0.875, 0.875, 0.3068], ["Ge", 0.0, 0.0, 0.2629], ["Ge", 0.25, 0.25, 0.2629], ["Ge", 0.0, 0.5, 0.2629], ["Ge", 0.25, 0.75, 0.2629], ["Ge", 0.5, 0.0, 0.2629], ["Ge", 0.75, 0.25, 0.2629], ["Ge", 0.5, 0.5, 0.2629], ["Ge", 0.75, 0.75, 0.2629], ["Ge", 0.125, 0.375, 0.2191], ["Ge", 0.375, 0.125, 0.2191], ["Ge", 0.125, 0.875, 0.2191], ["Ge", 0.375, 0.625, 0.2191], ["Ge", 0.625, 0.375, 0.2191], ["Ge", 0.875, 0.125, 0.2191], ["Ge", 0.625, 0.875, 0.2191], ["Ge", 0.875, 0.625, 0.2191], ["Ge", 0.0, 0.25, 0.1753], ["Ge", 0.25, 0.0, 0.1753], ["Ge", 0.0, 0.75, 0.1753], ["Ge", 0.25, 0.5, 0.1753], ["Ge", 0.5, 0.25, 0.1753], ["Ge", 0.75, 0.0, 0.1753], ["Ge", 0.5, 0.75, 0.1753], ["Ge", 0.75, 0.5, 0.1753], ["Ge", 0.125, 0.125, 0.1315], ["Ge", 0.375, 0.375, 0.1315], ["Ge", 0.125, 0.625, 0.1315], ["Ge", 0.375, 0.875, 0.1315], ["Ge", 0.625, 0.125, 0.1315], ["Ge", 0.875, 0.375, 0.1315], ["Ge", 0.625, 0.625, 0.1315], ["Ge", 0.875, 0.875, 0.1315], ["Ge", 0.0057, 0.9955, 0.0871], ["Ge", 0.2521, 0.2549, 0.089], ["Ge", 0.9982, 0.5045, 0.0858], ["Ge", 0.2473, 0.7515, 0.087], ["Ge", 0.5034, 0.9978, 0.0857], ["Ge", 0.7532, 0.2474, 0.0883], ["Ge", 0.5013, 0.4938, 0.0881], ["Ge", 0.746, 0.7568, 0.0865], ["Ge", 0.141, 0.3905, 0.0438], ["Ge", 0.3756, 0.1289, 0.0463], ["Ge", 0.1187, 0.8649, 0.0396], ["Ge", 0.3798, 0.6275, 0.0466], ["Ge", 0.6188, 0.3575, 0.0445], ["Ge", 0.8936, 0.1377, 0.0457], ["Ge", 0.637, 0.8885, 0.0367], ["Ge", 0.8706, 0.6343, 0.0424], ["Ge", 0.0512, 0.2364, 0.0027], ["Ge", 0.2327, 0.0221, 0.0061], ["Ge", 0.967, 0.7674, 0.9912], ["Ge", 0.2877, 0.494, 0.9971], ["Ge", 0.48, 0.2541, 0.9955], ["Ge", 0.7946, 0.0148, 0.996], ["Ge", 0.5221, 0.7259, 0.0023], ["Ge", 0.7261, 0.5066, 0.0074], ["O", 0.0592, 0.081, 0.8846], ["Mg", 0.7658, 0.6613, 0.6813], ["Hf", 0.5298, 0.9602, 0.5833], ["O", 0.9274, 0.6797, 0.7139], ["Mg", 0.9116, 0.8664, 0.6954], ["Mg", 0.8648, 0.7003, 0.5969], ["N", 0.4084, 0.8514, 0.5501], ["Mg", 0.2396, 0.2085, 0.6153], ["O", 0.2541, 0.6132, 0.8449], ["Mg", 0.7659, 0.482, 0.6074], ["O", 0.2812, 0.0611, 0.5197], ["O", 0.2905, 0.9898, 0.7354], ["Mg", 0.4824, 0.146, 0.6478], ["O", 0.445, 0.8449, 0.7904], ["Mg", 0.5357, 0.8146, 0.9055], ["Hf", 0.0544, 0.2558, 0.891], ["O", 0.9248, 0.9732, 0.5944], ["Mg", 0.4153, 0.6948, 0.822], ["Mg", 0.5521, 0.8444, 0.6851], ["Mg", 0.0378, 0.1082, 0.8144], ["O", 0.8823, 0.2644, 0.8898], ["Mg", 0.4168, 0.3847, 0.7836], ["O", 0.9306, 0.8949, 0.7598], ["Mg", 0.0736, 0.9187, 0.6221], ["O", 0.1485, 0.8517, 0.5702], ["O", 0.9611, 0.1809, 0.6493], ["Mg", 0.1369, 0.1573, 0.509], ["Mg", 0.0195, 0.3183, 0.7695], ["O", 0.7805, 0.2244, 0.7266], ["Mg", 0.3946, 0.4204, 0.6028], ["N", 0.0922, 0.9231, 0.6839], ["O", 0.7408, 0.5104, 0.8678], ["Hf", 0.224, 0.3705, 0.6865], ["N", 0.1261, 0.1156, 0.9774], ["Mg", 0.0212, 0.5344, 0.7249], ["O", 0.876, 0.6382, 0.8105], ["O", 0.6445, 0.4787, 0.7246], ["Mg", 0.385, 0.1991, 0.5289], ["O", 0.5869, 0.6445, 0.8209], ["O", 0.7892, 0.9958, 0.6958], ["O", 0.7548, 0.1261, 0.958], ["O", 0.5208, 0.4806, 0.4914], ["Mg", 0.5462, 0.6199, 0.7451], ["O", 0.9165, 0.552, 0.6197], ["O", 0.2149, 0.7465, 0.5005], ["O", 0.8694, 0.8046, 0.8778], ["O", 0.3873, 0.7761, 0.8804], ["Mg", 0.3603, 0.9852, 0.8063], ["N", 0.1093, 0.2689, 0.8291], ["Mg", 0.1144, 0.7448, 0.6987], ["Mg", 0.1135, 0.6895, 0.806], ["Mg", 0.3336, 0.1089, 0.9265], ["O", 0.1363, 0.0808, 0.5963], ["O", 0.6735, 0.7538, 0.7283], ["O", 0.759, 0.4406, 0.9588], ["N", 0.2529, 0.1809, 0.6778], ["O", 0.273, 0.7716, 0.6311], ["O", 0.6706, 0.711, 0.9083], ["O", 0.7366, 0.3347, 0.6424], ["Mg", 0.3066, 0.8415, 0.9325], ["O", 0.0322, 0.2697, 0.5468], ["Mg", 0.1211, 0.9426, 0.754], ["Hf", 0.3444, 0.6268, 0.6618], ["O", 0.491, 0.494, 0.8969], ["N", 0.8855, 0.3921, 0.4648], ["O", 0.1605, 0.5744, 0.5691], ["Mg", 0.0655, 0.6573, 0.5259], ["Hf", 0.9694, 0.1464, 0.5911], ["Mg", 0.2654, 0.9867, 0.5726], ["N", 0.1049, 0.5118, 0.7814], ["N", 0.0036, 0.6652, 0.9504], ["O", 0.3121, 0.3021, 0.5697], ["O", 0.0063, 0.3275, 0.9566], ["O", 0.486, 0.0168, 0.6937], ["Mg", 0.8586, 0.302, 0.5229], ["Mg", 0.8247, 0.2877, 0.9447], ["O", 0.6654, 0.724, 0.48], ["O", 0.8728, 0.0604, 0.8206], ["O", 0.1841, 0.0239, 0.8091], ["Hf", 0.5732, 0.4059, 0.6735], ["O", 0.5835, 0.3533, 0.7996], ["O", 0.8102, 0.1695, 0.5633], ["N", 0.4322, 0.7186, 0.7032], ["O", 0.0737, 0.8203, 0.8391], ["Mg", 0.8057, 0.2254, 0.8399], ["Mg", 0.6778, 0.0792, 0.5128], ["O", 0.5744, 0.0087, 0.4731], ["N", 0.8895, 0.9044, 0.968], ["O", 0.7469, 0.2129, 0.4851], ["N", 0.0211, 0.0252, 0.4961], ["Mg", 0.2549, 0.5816, 0.7496], ["O", 0.3007, 0.3308, 0.7414], ["Mg", 0.7051, 0.999, 0.8396], ["Hf", 0.6628, 0.2404, 0.5894], ["Mg", 0.0831, 0.5296, 0.6268], ["Mg", 0.6118, 0.8728, 0.7733], ["Mg", 0.6391, 0.1059, 0.7105], ["O", 0.7391, 0.8384, 0.8121], ["O", 0.64, 0.0825, 0.6234], ["Mg", 0.624, 0.1138, 0.9144], ["N", 0.3972, 0.1601, 0.7925], ["O", 0.7231, 0.3921, 0.556], ["O", 0.8603, 0.3462, 0.799], ["Hf", 0.3846, 0.3644, 0.9197], ["O", 0.3285, 0.043, 0.8705], ["O", 0.643, 0.9478, 0.8986], ["O", 0.5237, 0.2405, 0.7015], ["Mg", 0.3484, 0.616, 0.8982], ["O", 0.0144, 0.1325, 0.7516], ["Hf", 0.8348, 0.0624, 0.7539], ["Mg", 0.5799, 0.676, 0.6044], ["O", 0.4472, 0.7572, 0.9563], ["N", 0.3904, 0.3812, 0.9833], ["Mg", 0.8311, 0.7384, 0.7627], ["Mg", 1.0, 0.9054, 0.5421], ["O", 0.5486, 0.145, 0.5501], ["Mg", 0.5853, 0.4772, 0.8415], ["O", 0.0265, 0.3663, 0.7085], ["N", 0.3926, 0.449, 0.6674], ["Mg", 0.3466, 0.8247, 0.7423], ["O", 0.6565, 0.1603, 0.8575], ["Mg", 0.2863, 0.9817, 0.6711], ["Mg", 0.873, 0.2931, 0.681], ["N", 0.0782, 0.5845, 0.4681], ["Hf", 0.1757, 0.4561, 0.8342], ["Mg", 0.1626, 0.3879, 0.5607], ["Hf", 0.2771, 0.191, 0.8378], ["Mg", 0.5686, 0.1807, 0.8063], ["Mg", 0.8937, 0.4781, 0.8378], ["Mg", 0.5372, 0.8471, 0.4987], ["O", 0.6172, 0.6061, 0.9847], ["O", 0.5183, 0.3061, 0.6182], ["O", 0.6467, 0.5627, 0.6449], ["O", 0.8461, 0.8692, 0.4618], ["Hf", 0.7419, 0.6885, 0.8495], ["O", 0.8276, 0.7939, 0.6456], ["O", 0.1433, 0.8711, 0.9196], ["O", 0.3301, 0.9809, 0.9653], ["Hf", 0.3725, 0.1571, 0.7291], ["N", 0.0454, 0.4662, 0.8798], ["Mg", 0.7695, 0.9563, 0.6335], ["O", 0.3803, 0.0415, 0.6135], ["Mg", 0.9163, 0.8792, 0.8247], ["O", 0.5833, 0.8424, 0.6251], ["O", 0.1898, 0.757, 0.7552], ["N", 0.485, 0.2141, 0.939], ["O", 0.9278, 0.7502, 0.5429], ["O", 0.4051, 0.5594, 0.7764], ["Hf", 0.0659, 0.5041, 0.9388], ["O", 0.4047, 0.8665, 0.4536], ["O", 0.7088, 0.6463, 0.5645], ["Mg", 0.7714, 0.8494, 0.9222], ["Mg", 0.0744, 0.1187, 0.6914], ["Mg", 0.0282, 0.7603, 0.8952], ["O", 0.2472, 0.2526, 0.9042], ["O", 0.4127, 0.6051, 0.5971], ["Mg", 0.7196, 0.3596, 0.7617], ["Mg", 0.6546, 0.5447, 0.9231], ["N", 0.1776, 0.574, 0.6866], ["O", 0.662, 0.917, 0.5424], ["N", 0.248, 0.5166, 0.9408], ["Mg", 0.2957, 0.9024, 0.4974], ["N", 0.6608, 0.0501, 0.7738], ["Mg", 0.0386, 0.996, 0.9388], ["Mg", 0.6591, 0.5264, 0.5224], ["O", 0.1594, 0.3725, 0.625], ["Mg", 0.17, 0.9459, 0.8645], ["Hf", 0.2874, 0.7262, 0.572], ["O", 0.3388, 0.365, 0.8411], ["Mg", 0.7644, 0.7808, 0.5262], ["O", 0.2531, 0.2776, 0.489]]}, "definitions": "The barrier for holes is the channel's valence edge less the insulator's, and that for electrons is the insulator's conduction edge less the channel's. By our own rule, the glass's valence edge passes over one filled level for every 20 anions, which in oxides usually puts it 0.2 to 0.7 eV under the highest, and with nitrogen can put it further. Its conduction edge passes over up to as many empty levels that are spread over fewer than ten atoms.", "run_times": ["r²SCAN and HSE06 on the channel's crystal in our DFT code (8 atoms): 44 s on 16 vCPUs (Intel Xeon).", "melt, quench and vibrations of the glass with PET-MAD, 6 runs (125 atoms): 2,542 to 2,784 s each on 4 vCPUs (AMD EPYC).", "r²SCAN relaxation of the glass in our DFT code, 6 runs (125 atoms): 129 to 485 s each on 16 vCPUs (AMD EPYC).", "levels of the glass in our DFT code, once with HSE06 and twice with dielectric-dependent PBE0, 6 runs (125 atoms): 447 to 777 s each on 16 vCPUs (AMD EPYC, Intel Xeon).", "melt and quench of the insulator on the channel with PET-MAD, 10 runs (259 atoms): 1,091 to 1,619 s each on 16 vCPUs (AMD EPYC).", "r²SCAN relaxation of the stack in our DFT code, 10 runs (259 atoms): 233 to 690 s each on 16 vCPUs (AMD EPYC, Intel Xeon)."]}